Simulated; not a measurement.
{"formula": "Mg2GeO4", "space_group": "Pnma", "property": "core-level binding energy in X-ray photoemission", "of": {"line": "Mg 2p3/2"}, "method": {"name": "HSE06 without the valence electrons' spin–orbit coupling, with a core electron taken out of one atom in a supercell of 112 atoms, and the valence electrons relaxed (ΔSCF)", "program": "dft", "known_error": "In our tests without moments, this calculation in HSE06 missed 25 measured lines of B to Ti by 0.45 eV on average, mostly on the low side."}, "notes": ["The hole leaves the supercell charged. The DFT code adds 0.65 eV for its periodic images, with the electrons' permittivity of 2.9 to 3.1 that it gives in r²SCAN.", "Counted from the valence band's top, an energy tells as much of that top as of the atom's charge, and a spectrum that is counted from the Fermi level would lie higher.", "The sites of Mg are numbered as the structure lists them, and a value without a site is the mean over its atoms.", "The energies are the calculation's own, with no measured line to set their scale. In the supercell, the DFT code's search for a lower state of the electrons was off. Satellites, vibrations and surfaces are left out.", "The remaining notes are on the crystal's structure and ground state.", "A real form can lie above another if it is made at high pressure or temperature. DFT can also misrank two forms, as r²SCAN puts rutile above anatase, and hcp Co above bcc.", "The gap in r²SCAN is typically 20 to 30% too narrow, by our tests."], "values": {"binding_energy_from_the_valence_band_top_eV": 46.74, "binding_energy_from_the_valence_band_top_by_site_eV": {"Mg1": 46.76, "Mg2": 46.72}, "counted_from": "the valence band's top"}, "structure": {"cell": {"a": 10.292, "b": 6.023, "c": 4.913}, "sites": [["Mg", "4a", 0, 0, 0], ["Mg", "4c", 0.2243, 0.25, 0.4928], ["Ge", "4c", 0.4053, 0.25, 0.9356], ["O", "4c", 0.06, 0.25, 0.7292], ["O", "4c", 0.4082, 0.25, 0.2883], ["O", "8d", 0.1647, 0.521, 0.2661]], "relaxed_in": "r²SCAN", "starting_structure": "a calculated one from the Materials Project"}, "ground_state": {"method": "r²SCAN", "program": "dft", "energy_above_hull_meV_per_atom": 18, "magnetic_order": "none"}, "notes_on_the_results": {"notes": ["The same calculation in plain r²SCAN gives a mean of 48.89 eV. Part of that difference is the core's own, and alike in all of the element's crystals.", "The remaining notes are on the crystal's structure and ground state.", "The crystal lies 18 meV per atom above another structure of this formula, a measured one (COD 9010486) in space group Fd-3m."]}, "run_times": {"this_property": ["HSE06 single point (28 atoms, 16 k-points): 13 s on 16 vCPUs (AMD EPYC).", "r²SCAN DFPT permittivity and Born charges with their ground state (28 atoms, 36 k-points, further k-points of its own for the field's response): 15 s on 16 vCPUs (AMD EPYC).", "pydefect, image-charge correction: 2 s on 4 vCPUs (AMD EPYC).", "HSE06 ΔSCF core-level binding energy from a ground state and a spin-polarised core-hole run, 2 runs (112 atoms, 4 k-points): 35 to 40 min each on 32 vCPUs (AMD EPYC).", "r²SCAN single point (28 atoms, 16 k-points): 8 s on 4 vCPUs (AMD EPYC).", "r²SCAN ΔSCF core-level binding energy from a ground state and a spin-polarised core-hole run, 2 runs (112 atoms, 4 k-points): 1.7 to 2.2 min each on 16 vCPUs (AMD EPYC).", "Together these used 41 vCPU-hours."]}}